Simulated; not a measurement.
{"formula": "BiFeO3", "space_group": "R3c", "property": "Raman spectrum", "method": {"name": "harmonic modes at Γ, from force constants by displacements in r²SCAN+U, and Born charges and Raman tensors by perturbation theory in PBEsol, with Placzek's formula for a powder's areas at 532 nm and 300 K, off resonance", "program": "The DFT code, with our own scripts for the modes, their symmetries and their areas", "known_error": "In our tests on 11 magnets with a gap, ten of them with a U, half of 62 measured Raman lines were met within 1.2%, and nine in ten within 3.8%."}, "notes": ["Strongest means of largest area. Widths aren't calculated, and a narrow line may stand taller.", "At third order the DFT code takes a magnet only in a GGA without a U, whose gap is usually far too narrow, and the response may then be several times too large. So the lines' areas, the permittivity and any longitudinal frequency are unsettled, and nothing that rests on them counts as a value.", "Polar modes are given at their transverse frequencies, with only the Raman area that is scattered near those. Their longitudinal and oblique waves scatter at other frequencies, and are left out of the lines, the total and the shares.", "Scattering by magnons is left out.", "The vibrations are calculated without spin–orbit coupling, which can shift them with such heavy atoms.", "The remaining notes are on the crystal's structure and ground state.", "In our tests on oxides, the gap in r²SCAN with a U missed measured ones by 0.5 eV on average, and was about as often too wide as too narrow.", "r²SCAN+U can choose the wrong magnetic order, or give one to a crystal that really has none."], "caution": "Some of these results are doubtful; see the notes after them.", "values": {"lines_allowed_by_symmetry": 13, "strongest_line_cm-1": null, "strongest_line_percent_of_area": null, "strongest_line_efficiency_1e-9_per_cm_per_sr": null, "total_efficiency_1e-9_per_cm_per_sr": null, "lines": [{"frequency_cm-1": 80, "symmetry": "E", "area_percent_of_strongest": null, "kinetic_energy_and_motion": "Bi 89%"}, {"frequency_cm-1": 137, "symmetry": "E", "area_percent_of_strongest": null, "kinetic_energy_and_motion": "O 39%, Bi 37%, Fe 23%"}, {"frequency_cm-1": 157, "symmetry": "A1", "area_percent_of_strongest": null, "kinetic_energy_and_motion": "O 46%, Fe 30%, Bi 24%"}, {"frequency_cm-1": 234, "symmetry": "A1", "area_percent_of_strongest": null, "kinetic_energy_and_motion": "O 65%, Fe 27%"}, {"frequency_cm-1": 266, "symmetry": "E", "area_percent_of_strongest": null, "kinetic_energy_and_motion": "O 63%, Fe 37%"}, {"frequency_cm-1": 277, "symmetry": "E", "area_percent_of_strongest": null, "kinetic_energy_and_motion": "Fe 54%, O 41%"}, {"frequency_cm-1": 307, "symmetry": "A1", "area_percent_of_strongest": null, "kinetic_energy_and_motion": "O 75%, Fe 23%; stretches Fe–O"}, {"frequency_cm-1": 348, "symmetry": "E", "area_percent_of_strongest": null, "kinetic_energy_and_motion": "O 97%"}, {"frequency_cm-1": 374, "symmetry": "E", "area_percent_of_strongest": null, "kinetic_energy_and_motion": "O 97%"}], "other_lines_cm-1": [247, 435, 510, 536], "optical_modes_by_where_symmetry_allows_them": {"Raman and infrared": "4A1 + 9E", "neither Raman nor infrared": "5A2"}, "mean_electronic_permittivity_in_PBEsol": null}, "structure": {"cell": {"a": 5.586, "c": 13.906}, "sites": [["Bi", "6a", 0, 0, 0], ["Fe", "6a", 0, 0, 0.2207], ["O", "18b", 0.1094, 0.352, 0.2854]], "relaxed_in": "r²SCAN+U (U = 2.5 eV on Fe)", "starting_structure": "a measured one from the Crystallography Open Database"}, "ground_state": {"method": "r²SCAN+U", "program": "dft", "energy_above_hull_meV_per_atom": 4, "magnetic_order": "antiferromagnetic"}, "notes_on_the_results": {"notes": ["Of the 13 lines, 9 are described in full.", "By the unsettled areas, the line of largest area, at 266 cm⁻¹ and of symmetry E, has an efficiency of 7536 × 10⁻⁹ per cm and steradian, and 25% of the area of all the transverse lines. Together, they have 29563 in the same unit.", "With a least direct gap of only 0.92 eV in PBEsol, the Raman strengths are rough, and in our test a gap of 1.2 eV gave ZnO the wrong strongest line. They grow fast as a gap narrows, so any error in the gap shows in them, and a laser of 2.33 eV that is near the real gap, or above it, gives other strengths, by resonance.", "A separate calculation of its harmonic spectrum, by frozen waves, found no imaginary mode at its own wavevectors."]}, "run_times": {"this_property": ["r²SCAN+U finite-difference Γ-point phonons with their ground state (10 atoms, 5×5×5 k-mesh, spin-polarised): 2.5 min on 16 vCPUs (AMD EPYC).", "PBEsol single point, 4 runs (10 atoms, spin-polarised): from 12 s (5×5×5 k-mesh) to 33 s (7×7×7 k-mesh) on 4 vCPUs (AMD EPYC), summing to 71 s.", "PBEsol DFPT Raman tensors and χ⁽²⁾ with their ground state (10 atoms, 4×4×4 k-mesh, 6×6×6 k-mesh for the field's response in a reduced basis, spin-polarised): 4.5 min on 16 vCPUs (AMD EPYC).", "PBEsol DFPT permittivity and Born charges with their ground state (10 atoms, 5×5×5 k-mesh, 6×6×6 k-mesh for the field's response in a reduced basis, spin-polarised): 75 s on 16 vCPUs (AMD EPYC).", "PBEsol single point with band energies (10 atoms, 7×7×7 k-mesh, bands at 175 k-points, spin-polarised): 30 s on 16 vCPUs (Intel Xeon).", "PBEsol single point with band energies (10 atoms, 7×7×7 k-mesh, bands at 29 k-points, spin-polarised): 61 s on 4 vCPUs (AMD EPYC).", "Together these used 2.5 vCPU-hours."]}}